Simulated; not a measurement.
{"formula": "SiO2", "space_group": "C2/m", "property": "infrared spectrum", "method": {"name": "r²SCAN, from the harmonic vibrations at Γ and the Born charges", "program": "dft", "known_error": "In our tests of r²SCAN on 200 measured infrared and Raman lines of 41 crystals, half of the frequencies were within 1.6% and nine in ten within 7%, soft ones worst, but no intensity was compared with a measurement."}, "notes": ["By symmetry, the optical modes are 26Ag + 25Bg, seen in Raman spectra alone; and 26Au + 28Bu, seen in infrared spectra alone.", "Only a few kinds of bond are examined in naming a mode's motion, so it may also stretch others.", "The lines are at their harmonic, transverse frequencies, and a negative one is imaginary. Stability away from Γ wasn't calculated. Intensities are areas, averaged over directions and for a mole of the formula as it's written. A relative one has the largest as 100, and is null where symmetry forbids the line. Brackets give the direction of the field that is absorbed. Only the main shares of the kinetic energy are given.", "The remaining notes are on the crystal's structure and ground state.", "A real form can lie above another if it is made at high pressure or temperature. DFT can also misrank two forms, as r²SCAN puts rutile above anatase, and hcp Co above bcc.", "The gap in r²SCAN is typically 20 to 30% too narrow, by our tests."], "caution": "Some of these results are doubtful; see the notes after them.", "values": {"infrared_active_lines": 54, "strongest_line_cm-1": 1101, "its_intensity_km_per_mol": 593, "total_intensity_km_per_mol": 2355, "highest_polar_longitudinal_frequency_cm-1": 1261, "lines": [{"frequency_cm-1": -31, "symmetry": "Ag", "relative_intensity": null, "raman_active": true, "kinetic_energy": "O 100%"}, {"frequency_cm-1": 10, "symmetry": "Bu (⊥ b)", "relative_intensity": 0, "raman_active": false, "kinetic_energy": "O 84%, Si 16%"}, {"frequency_cm-1": 28, "symmetry": "Bg", "relative_intensity": null, "raman_active": true, "kinetic_energy": "O 66%, Si 34%"}, {"frequency_cm-1": 46, "symmetry": "Bu (⊥ b)", "relative_intensity": 0, "raman_active": false, "kinetic_energy": "O 93%"}, {"frequency_cm-1": 50, "symmetry": "Au (∥ b)", "relative_intensity": 0, "raman_active": false, "kinetic_energy": "O 91%"}, {"frequency_cm-1": 66, "symmetry": "Ag", "relative_intensity": null, "raman_active": true, "kinetic_energy": "O 80%, Si 20%"}, {"frequency_cm-1": 83, "symmetry": "Bu (⊥ b)", "relative_intensity": 0, "raman_active": false, "kinetic_energy": "O 91%"}, {"frequency_cm-1": 107, "symmetry": "Ag", "relative_intensity": null, "raman_active": true, "kinetic_energy": "O 85%"}, {"frequency_cm-1": 117, "symmetry": "Au (∥ b)", "relative_intensity": 0, "raman_active": false, "kinetic_energy": "O 77%, Si 23%"}, {"frequency_cm-1": 119, "symmetry": "Ag", "relative_intensity": null, "raman_active": true, "kinetic_energy": "O 77%, Si 23%"}, {"frequency_cm-1": 139, "symmetry": "Bg", "relative_intensity": null, "raman_active": true, "kinetic_energy": "O 60%, Si 40%"}, {"frequency_cm-1": 167, "symmetry": "Bg", "relative_intensity": null, "raman_active": true, "kinetic_energy": "O 61%, Si 39%"}, {"frequency_cm-1": 167, "symmetry": "Bu (⊥ b)", "relative_intensity": 0, "raman_active": false, "kinetic_energy": "O 81%, Si 19%"}, {"frequency_cm-1": 174, "symmetry": "Ag", "relative_intensity": null, "raman_active": true, "kinetic_energy": "O 58%, Si 42%"}, {"frequency_cm-1": 176, "symmetry": "Au (∥ b)", "relative_intensity": 0, "raman_active": false, "kinetic_energy": "O 75%, Si 25%"}, {"frequency_cm-1": 200, "symmetry": "Au (∥ b)", "relative_intensity": 0, "raman_active": false, "kinetic_energy": "O 83%, Si 17%"}, {"frequency_cm-1": 210, "symmetry": "Bg", "relative_intensity": null, "raman_active": true, "kinetic_energy": "O 55%, Si 45%"}, {"frequency_cm-1": 213, "symmetry": "Bu (⊥ b)", "relative_intensity": 0, "raman_active": false, "kinetic_energy": "O 80%, Si 20%"}, {"frequency_cm-1": 217, "symmetry": "Ag", "relative_intensity": null, "raman_active": true, "kinetic_energy": "O 85%, Si 15%"}, {"frequency_cm-1": 235, "symmetry": "Ag", "relative_intensity": null, "raman_active": true, "kinetic_energy": "O 78%, Si 22%"}, {"frequency_cm-1": 235, "symmetry": "Au (∥ b)", "relative_intensity": 0, "raman_active": false, "kinetic_energy": "O 68%, Si 32%"}, {"frequency_cm-1": 235, "symmetry": "Bg", "relative_intensity": null, "raman_active": true, "kinetic_energy": "O 77%, Si 23%"}, {"frequency_cm-1": 247, "symmetry": "Bu (⊥ b)", "relative_intensity": 0, "raman_active": false, "kinetic_energy": "O 84%, Si 16%"}, {"frequency_cm-1": 258, "symmetry": "Bg", "relative_intensity": null, "raman_active": true, "kinetic_energy": "O 90%"}, {"frequency_cm-1": 258, "symmetry": "Au (∥ b)", "relative_intensity": 0, "raman_active": false, "kinetic_energy": "O 78%, Si 22%"}, {"frequency_cm-1": 276, "symmetry": "Bu (⊥ b)", "relative_intensity": 2, "raman_active": false, "kinetic_energy": "O 73%, Si 27%"}, {"frequency_cm-1": 289, "symmetry": "Au (∥ b)", "relative_intensity": 0, "raman_active": false, "kinetic_energy": "O 59%, Si 41%"}, {"frequency_cm-1": 299, "symmetry": "Au (∥ b)", "relative_intensity": 0, "raman_active": false, "kinetic_energy": "O 94%"}, {"frequency_cm-1": 300, "symmetry": "Bu (⊥ b)", "relative_intensity": 0, "raman_active": false, "kinetic_energy": "O 96%"}, {"frequency_cm-1": 303, "symmetry": "Bu (⊥ b)", "relative_intensity": 0, "raman_active": false, "kinetic_energy": "O 94%"}, {"frequency_cm-1": 305, "symmetry": "Bg", "relative_intensity": null, "raman_active": true, "kinetic_energy": "O 89%"}, {"frequency_cm-1": 322, "symmetry": "Au (∥ b)", "relative_intensity": 0, "raman_active": false, "kinetic_energy": "O 56%, Si 44%"}, {"frequency_cm-1": 333, "symmetry": "Ag", "relative_intensity": null, "raman_active": true, "kinetic_energy": "O 86%"}, {"frequency_cm-1": 335, "symmetry": "Bg", "relative_intensity": null, "raman_active": true, "kinetic_energy": "O 77%, Si 23%"}, {"frequency_cm-1": 340, "symmetry": "Bg", "relative_intensity": null, "raman_active": true, "kinetic_energy": "O 86%"}, {"frequency_cm-1": 343, "symmetry": "Bu (⊥ b)", "relative_intensity": 0, "raman_active": false, "kinetic_energy": "O 98%"}, {"frequency_cm-1": 350, "symmetry": "Ag", "relative_intensity": null, "raman_active": true, "kinetic_energy": "O 89%"}, {"frequency_cm-1": 360, "symmetry": "Bu (⊥ b)", "relative_intensity": 6, "raman_active": false, "kinetic_energy": "O 71%, Si 29%"}, {"frequency_cm-1": 362, "symmetry": "Bg", "relative_intensity": null, "raman_active": true, "kinetic_energy": "O 67%, Si 33%"}, {"frequency_cm-1": 370, "symmetry": "Ag", "relative_intensity": null, "raman_active": true, "kinetic_energy": "O 75%, Si 25%"}, {"frequency_cm-1": 374, "symmetry": "Au (∥ b)", "relative_intensity": 3, "raman_active": false, "kinetic_energy": "O 61%, Si 39%"}, {"frequency_cm-1": 391, "symmetry": "Bg", "relative_intensity": null, "raman_active": true, "kinetic_energy": "O 63%, Si 37%"}, {"frequency_cm-1": 395, "symmetry": "Ag", "relative_intensity": null, "raman_active": true, "kinetic_energy": "O 68%, Si 32%"}, {"frequency_cm-1": 401, "symmetry": "Au (∥ b)", "relative_intensity": 1, "raman_active": false, "kinetic_energy": "O 68%, Si 32%"}, {"frequency_cm-1": 404, "symmetry": "Bg", "relative_intensity": null, "raman_active": true, "kinetic_energy": "O 60%, Si 40%"}, {"frequency_cm-1": 407, "symmetry": "Bu (⊥ b)", "relative_intensity": 0, "raman_active": false, "kinetic_energy": "O 69%, Si 31%"}, {"frequency_cm-1": 421, "symmetry": "Au (∥ b)", "relative_intensity": 6, "raman_active": false, "kinetic_energy": "O 71%, Si 29%"}, {"frequency_cm-1": 422, "symmetry": "Bu (⊥ b)", "relative_intensity": 8, "raman_active": false, "kinetic_energy": "O 75%, Si 25%"}, {"frequency_cm-1": 428, "symmetry": "Ag", "relative_intensity": null, "raman_active": true, "kinetic_energy": "O 98%"}, {"frequency_cm-1": 429, "symmetry": "Ag", "relative_intensity": null, "raman_active": true, "kinetic_energy": "O 100%"}, {"frequency_cm-1": 429, "symmetry": "Bu (⊥ b)", "relative_intensity": 18, "raman_active": false, "kinetic_energy": "O 77%, Si 23%"}, {"frequency_cm-1": 430, "symmetry": "Bg", "relative_intensity": null, "raman_active": true, "kinetic_energy": "O 66%, Si 34%"}, {"frequency_cm-1": 432, "symmetry": "Au (∥ b)", "relative_intensity": 8, "raman_active": false, "kinetic_energy": "O 84%, Si 16%"}, {"frequency_cm-1": 438, "symmetry": "Ag", "relative_intensity": null, "raman_active": true, "kinetic_energy": "O 73%, Si 27%"}, {"frequency_cm-1": 457, "symmetry": "Bu (⊥ b)", "relative_intensity": 3, "raman_active": false, "kinetic_energy": "O 91%"}, {"frequency_cm-1": 462, "symmetry": "Au (∥ b)", "relative_intensity": 6, "raman_active": false, "kinetic_energy": "O 89%"}, {"frequency_cm-1": 465, "symmetry": "Bu (⊥ b)", "relative_intensity": 0, "raman_active": false, "kinetic_energy": "O 91%"}, {"frequency_cm-1": 485, "symmetry": "Ag", "relative_intensity": null, "raman_active": true, "kinetic_energy": "O 85%"}, {"frequency_cm-1": 556, "symmetry": "Bu (⊥ b)", "relative_intensity": 6, "raman_active": false, "kinetic_energy": "O 56%, Si 44%"}, {"frequency_cm-1": 556, "symmetry": "Ag", "relative_intensity": null, "raman_active": true, "kinetic_energy": "O 51%, Si 49%"}, {"frequency_cm-1": 571, "symmetry": "Bg", "relative_intensity": null, "raman_active": true, "kinetic_energy": "Si 54%, O 46%"}, {"frequency_cm-1": 573, "symmetry": "Au (∥ b)", "relative_intensity": 3, "raman_active": false, "kinetic_energy": "Si 53%, O 47%"}, {"frequency_cm-1": 577, "symmetry": "Au (∥ b)", "relative_intensity": 0, "raman_active": false, "kinetic_energy": "Si 56%, O 44%"}, {"frequency_cm-1": 594, "symmetry": "Bu (⊥ b)", "relative_intensity": 14, "raman_active": false, "kinetic_energy": "O 53%, Si 47%"}, {"frequency_cm-1": 640, "symmetry": "Bg", "relative_intensity": null, "raman_active": true, "kinetic_energy": "Si 67%, O 33%"}, {"frequency_cm-1": 670, "symmetry": "Ag", "relative_intensity": null, "raman_active": true, "kinetic_energy": "Si 58%, O 42%"}, {"frequency_cm-1": 696, "symmetry": "Bg", "relative_intensity": null, "raman_active": true, "kinetic_energy": "Si 71%, O 29%"}, {"frequency_cm-1": 730, "symmetry": "Bu (⊥ b)", "relative_intensity": 2, "raman_active": false, "kinetic_energy": "Si 78%, O 22%"}, {"frequency_cm-1": 760, "symmetry": "Au (∥ b)", "relative_intensity": 0, "raman_active": false, "kinetic_energy": "Si 87%"}, {"frequency_cm-1": 777, "symmetry": "Bg", "relative_intensity": null, "raman_active": true, "kinetic_energy": "Si 93%"}, {"frequency_cm-1": 782, "symmetry": "Ag", "relative_intensity": null, "raman_active": true, "kinetic_energy": "Si 97%"}, {"frequency_cm-1": 788, "symmetry": "Bu (⊥ b)", "relative_intensity": 0, "raman_active": false, "kinetic_energy": "Si 85%, O 15%", "motion": "stretches Si–O"}, {"frequency_cm-1": 790, "symmetry": "Bu (⊥ b)", "relative_intensity": 0, "raman_active": false, "kinetic_energy": "Si 85%", "motion": "stretches Si–O"}, {"frequency_cm-1": 791, "symmetry": "Ag", "relative_intensity": null, "raman_active": true, "kinetic_energy": "Si 89%", "motion": "stretches Si–O"}, {"frequency_cm-1": 791, "symmetry": "Au (∥ b)", "relative_intensity": 0, "raman_active": false, "kinetic_energy": "Si 84%, O 16%"}, {"frequency_cm-1": 796, "symmetry": "Ag", "relative_intensity": null, "raman_active": true, "kinetic_energy": "Si 90%"}, {"frequency_cm-1": 804, "symmetry": "Bg", "relative_intensity": null, "raman_active": true, "kinetic_energy": "Si 85%, O 15%", "motion": "stretches Si–O"}, {"frequency_cm-1": 805, "symmetry": "Bu (⊥ b)", "relative_intensity": 0, "raman_active": false, "kinetic_energy": "Si 88%", "motion": "stretches Si–O"}, {"frequency_cm-1": 807, "symmetry": "Ag", "relative_intensity": null, "raman_active": true, "kinetic_energy": "Si 83%, O 17%", "motion": "stretches Si–O"}, {"frequency_cm-1": 815, "symmetry": "Au (∥ b)", "relative_intensity": 5, "raman_active": false, "kinetic_energy": "Si 85%", "motion": "stretches Si–O"}, {"frequency_cm-1": 820, "symmetry": "Ag", "relative_intensity": null, "raman_active": true, "kinetic_energy": "Si 83%, O 17%"}, {"frequency_cm-1": 1075, "symmetry": "Au (∥ b)", "relative_intensity": 0, "raman_active": false, "kinetic_energy": "O 78%, Si 22%", "motion": "stretches Si–O"}, {"frequency_cm-1": 1077, "symmetry": "Ag", "relative_intensity": null, "raman_active": true, "kinetic_energy": "O 78%, Si 22%", "motion": "stretches Si–O"}, {"frequency_cm-1": 1079, "symmetry": "Bg", "relative_intensity": null, "raman_active": true, "kinetic_energy": "O 78%, Si 22%", "motion": "stretches Si–O"}, {"frequency_cm-1": 1081, "symmetry": "Au (∥ b)", "relative_intensity": 0, "raman_active": false, "kinetic_energy": "O 77%, Si 23%", "motion": "stretches Si–O"}, {"frequency_cm-1": 1083, "symmetry": "Bg", "relative_intensity": null, "raman_active": true, "kinetic_energy": "O 77%, Si 23%", "motion": "stretches Si–O"}, {"frequency_cm-1": 1095, "symmetry": "Bu (⊥ b)", "relative_intensity": 72, "raman_active": false, "kinetic_energy": "O 76%, Si 24%", "motion": "stretches Si–O"}, {"frequency_cm-1": 1095, "symmetry": "Au (∥ b)", "relative_intensity": 99, "raman_active": false, "kinetic_energy": "O 75%, Si 25%", "motion": "stretches Si–O"}, {"frequency_cm-1": 1096, "symmetry": "Bg", "relative_intensity": null, "raman_active": true, "kinetic_energy": "O 75%, Si 25%", "motion": "stretches Si–O"}, {"frequency_cm-1": 1099, "symmetry": "Ag", "relative_intensity": null, "raman_active": true, "kinetic_energy": "O 76%, Si 24%", "motion": "stretches Si–O"}, {"frequency_cm-1": 1101, "symmetry": "Bu (⊥ b)", "relative_intensity": 100, "raman_active": false, "kinetic_energy": "O 76%, Si 24%", "motion": "stretches Si–O"}, {"frequency_cm-1": 1107, "symmetry": "Bg", "relative_intensity": null, "raman_active": true, "kinetic_energy": "O 76%, Si 24%", "motion": "stretches Si–O"}, {"frequency_cm-1": 1114, "symmetry": "Au (∥ b)", "relative_intensity": 4, "raman_active": false, "kinetic_energy": "O 76%, Si 24%", "motion": "stretches Si–O"}, {"frequency_cm-1": 1137, "symmetry": "Bu (⊥ b)", "relative_intensity": 23, "raman_active": false, "kinetic_energy": "O 78%, Si 22%", "motion": "stretches Si–O"}, {"frequency_cm-1": 1158, "symmetry": "Au (∥ b)", "relative_intensity": 0, "raman_active": false, "kinetic_energy": "O 95%", "motion": "stretches Si–O"}, {"frequency_cm-1": 1190, "symmetry": "Bg", "relative_intensity": null, "raman_active": true, "kinetic_energy": "O 85%", "motion": "stretches Si–O"}, {"frequency_cm-1": 1195, "symmetry": "Bg", "relative_intensity": null, "raman_active": true, "kinetic_energy": "O 84%, Si 16%", "motion": "stretches Si–O"}, {"frequency_cm-1": 1197, "symmetry": "Bu (⊥ b)", "relative_intensity": 1, "raman_active": false, "kinetic_energy": "O 83%, Si 17%", "motion": "stretches Si–O"}, {"frequency_cm-1": 1198, "symmetry": "Ag", "relative_intensity": null, "raman_active": true, "kinetic_energy": "O 82%, Si 18%", "motion": "stretches Si–O"}, {"frequency_cm-1": 1211, "symmetry": "Bu (⊥ b)", "relative_intensity": 4, "raman_active": false, "kinetic_energy": "O 77%, Si 23%", "motion": "stretches Si–O"}, {"frequency_cm-1": 1214, "symmetry": "Au (∥ b)", "relative_intensity": 0, "raman_active": false, "kinetic_energy": "O 78%, Si 22%", "motion": "stretches Si–O"}, {"frequency_cm-1": 1233, "symmetry": "Ag", "relative_intensity": null, "raman_active": true, "kinetic_energy": "O 75%, Si 25%", "motion": "stretches Si–O"}, {"frequency_cm-1": 1239, "symmetry": "Bu (⊥ b)", "relative_intensity": 0, "raman_active": false, "kinetic_energy": "O 83%, Si 17%", "motion": "stretches Si–O"}, {"frequency_cm-1": 1245, "symmetry": "Bg", "relative_intensity": null, "raman_active": true, "kinetic_energy": "O 78%, Si 22%", "motion": "stretches Si–O"}, {"frequency_cm-1": 1260, "symmetry": "Au (∥ b)", "relative_intensity": 0, "raman_active": false, "kinetic_energy": "O 79%, Si 21%", "motion": "stretches Si–O"}]}, "structure": {"cell": {"a": 10.447, "b": 15.105, "c": 8.938, "beta": 105.59}, "sites": [["Si", "8j", 0.0976, 0.1023, 0.3108], ["Si", "8j", 0.148, 0.2557, 0.1051], ["Si", "8j", 0.1958, 0.1025, 0.6702], ["O", "4e", 0.25, 0.25, 0], ["O", "4g", 0, 0.2745, 0], ["O", "4i", 0.1197, 0, 0.2728], ["O", "4i", 0.2373, 0, 0.7037], ["O", "8j", 0.0591, 0.122, 0.7166], ["O", "8j", 0.1541, 0.163, 0.1961], ["O", "8j", 0.1761, 0.1241, 0.4886], ["O", "8j", 0.1886, 0.3358, 0.228]], "relaxed_in": "r²SCAN", "starting_structure": "a measured one from the Crystallography Open Database"}, "ground_state": {"method": "r²SCAN", "program": "dft", "energy_above_hull_meV_per_atom": 21, "magnetic_order": "none"}, "notes_on_the_results": {"notes": ["The second strongest line, at 1095 cm⁻¹, is 99% as strong as the strongest, so a small error could make them change places.", "The Born charges, as means over directions and each element's atoms, are 3.23 for Si and −1.62 for O. A line's dipole needn't follow from the mean Born charges, since their principal values run from 2.71 to 3.95 for Si and from −3.12 to −0.84 for O.", "The lowest vibration at Γ, at 31i cm⁻¹, is too near zero to tell whether the crystal would distort.", "The remaining notes are on the crystal's structure and ground state.", "The crystal lies 21 meV per atom above another structure of this formula, a measured one (COD 9005017) in space group P3_221."]}, "run_times": {"this_property": ["r²SCAN DFPT Γ-point phonons, permittivity and Born charges with their ground state (36 atoms, 18 k-points, further k-points of its own for the field's response): 2.4 min on 16 vCPUs (AMD EPYC)."]}}